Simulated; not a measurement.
{"formula": "C4H14N12O2", "space_group": "P2_1/c", "property": "Bader charges", "method": {"name": "r²SCAN+rVV10, with Bader's analysis of the density", "program": "our DFT code", "known_error": "In our tests on over 100 crystals, our DFT code's and VASP's mean charges of an element differed by 0.01 e in the median, and by about 0.3 e at most, in perchlorates, where our DFT code's match a calculation with all the electrons."}, "notes": ["Sites are numbered by element in the order of the structure's list, and are given only where an element's atoms differ by 0.05 e or more.", "A Bader charge is not an oxidation state: in a salt it's usually smaller, and in an alloy it also counts how the atoms share the space.", "Our own script averages the atoms' charges, and gives any maximum of the density on a bond between two like atoms of a non-metal or metalloid to those atoms.", "The remaining notes are on the crystal's structure and ground state.", "In a crystal of molecules, the gap in r²SCAN+rVV10 was typically 35 to 45% narrower than by G₀W₀ in our tests."], "values": {"mean_charges_e": {"C": 1.34, "H": 0.5, "O": -1.27, "N": -0.82}, "charges_of_unlike_sites_e": {"C1": 1.62, "C2": 1.05, "H1": 0.62, "H2": 0.54, "H3": 0.41, "H4": 0.45, "H5": 0.61, "H6": 0.48, "H7": 0.4, "N1": -0.79, "N2": -0.95, "N3": -0.93, "N4": -0.71, "N5": -0.78, "N6": -0.75}, "mean_basin_volumes_Å3": {"C": 5.6, "H": 2.7, "O": 18.6, "N": 13.0}}, "structure": {"cell": {"a": 5.077, "b": 8.228, "c": 12.266, "beta": 99.88}, "sites": [["C", "4e", 0.0285, 0.1871, 0.4199], ["C", "4e", 0.3826, 0.0357, 0.4679], ["H", "4e", 0.1532, 0.5837, 0.3119], ["H", "4e", 0.1823, 0.6517, 0.4991], ["H", "4e", 0.2223, 0.1409, 0.6665], ["H", "4e", 0.3081, 0.6342, 0.7289], ["H", "4e", 0.3939, 0.0272, 0.8667], ["H", "4e", 0.4224, 0.2138, 0.1267], ["H", "4e", 0.4525, 0.7041, 0.1847], ["O", "4e", 0.2947, 0.5734, 0.377], ["N", "4e", 0.0574, 0.097, 0.3327], ["N", "4e", 0.1611, 0.7026, 0.5735], ["N", "4e", 0.2261, 0.1522, 0.5069], ["N", "4e", 0.2414, 0.2276, 0.6093], ["N", "4e", 0.2831, 0.0021, 0.3642], ["N", "4e", 0.3746, 0.6842, 0.662]], "relaxed_in": "r²SCAN+rVV10", "starting_structure": "a measured one from the Crystallography Open Database"}, "ground_state": {"method": "r²SCAN+rVV10", "program": "our DFT code", "energy_above_hull_meV_per_atom": 245, "magnetic_order": "none"}, "notes_on_the_results": {"notes": ["The remaining notes are on the crystal's structure and ground state.", "Its volume ends 6% smaller than in the measured structure from which it began. The calculation leaves out thermal and zero-point expansion."]}, "run_times": {"this_property": ["Our DFT code, r²SCAN+rVV10 single point with Bader charges (64 atoms, 72 k-points): 17 s on 16 vCPUs (AMD EPYC)."]}}